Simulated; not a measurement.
{"formula": "La2Pd4Zn3Al", "space_group": "P-4m2", "property": "plasma frequency and Fermi velocity", "method": {"name": "r²SCAN", "program": "The DFT code and BoltzTraP2 26.3.1", "known_error": "In our tests on 28 metals, its plasma frequencies missed the measured ones by 13% in the median and were mostly too high, most of all in the magnets Fe and FeSn, at 1.7 and 2.6 times the measured."}, "notes": ["BoltzTraP2 interpolated the bands from 680 irreducible k-points. The sums over the Fermi surface are at 300 K, without spin–orbit coupling. The plasma frequency is Drude's, unscreened. All electrons are taken to have one mean free path λ, which isn't calculated. Correlations that make electrons heavier are left out."], "structure": {"cell": {"a": 4.301, "c": 10.472}, "sites": [["La", "2g", 0, 0.5, 0.2446], ["Pd", "1a", 0, 0, 0], ["Pd", "1b", 0.5, 0.5, 0], ["Pd", "2g", 0, 0.5, 0.6299], ["Zn", "1c", 0.5, 0.5, 0.5], ["Zn", "2g", 0, 0.5, 0.872], ["Al", "1d", 0, 0, 0.5]], "relaxed_in": "r²SCAN", "starting_structure": "a calculated one from the Alexandria database"}, "values": {"plasma_frequency_eV": 4.08, "rms_fermi_velocity_1e5_m_per_s": 4.93, "resistivity_times_mean_free_path_1e-16_ohm_m2": 15.4, "lowest_plasma_frequency_eV": 3.16, "highest_plasma_frequency_eV": 4.47, "resistivity_times_mean_free_path_along_best_axis_1e-16_ohm_m2": 12.5, "resistivity_times_mean_free_path_along_worst_axis_1e-16_ohm_m2": 28.2}, "ground_state": {"method": "r²SCAN", "program": "dft", "energy_above_hull_meV_per_atom": 37, "magnetic_order": "none"}, "notes_on_the_results": {"notes": ["The plasma frequency is 4.47 eV in the ab plane and 3.16 along c, with a root mean square of 4.08. On their own k-mesh, these sums have 0.51 states per eV and atom at the Fermi level.", "The resistivity times λ is 12.5 × 10⁻¹⁶ Ω m² in the ab plane and 28.2 along c, with a harmonic mean of 15.4."]}, "run_times": {"this_property": ["r²SCAN single point with band energies (10 atoms, 256 k-points, bands at 50 k-points): 25 s on 4 vCPUs (AMD EPYC).", "r²SCAN single point with band energies, 6 runs (10 atoms, 256 k-points): from 14 s (bands at 115 k-points) to 36 s (bands at 680 k-points) on 16 vCPUs (AMD EPYC), summing to 2.7 min.", "BoltzTraP2, band interpolation and Boltzmann transport, 4 runs (10 atoms, 10 bands): from 10 s (115 irreducible k-points) to 16 s (680 irreducible k-points) on 4 vCPUs (AMD EPYC), summing to 49 s.", "Together these used 48 vCPU-minutes."]}}